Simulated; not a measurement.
{"formula": "TlI", "space_group": "Cmcm", "property": "spin–orbit splittings at the band edges", "method": {"name": "r²SCAN with spin–orbit coupling", "program": "dft", "known_error": "In our tests on 11 semiconductors with no atom heavier than tellurium, r²SCAN's split-off energies were typically 5% under the measured ones (in Carrier and Wei, arXiv:cond-mat/0403409), while its gaps are usually too narrow, and its spin splittings have had only one test against measurement (Sakano et al., arXiv:1205.3005)."}, "notes": ["The bands, and so the gap, were made self-consistent with spin–orbit coupling, with no atom moved.", "The crystal has an inversion, which with time reversal keeps every level twofold, so no band's spins are split.", "Coordinates of k are in the reciprocal axes of the conventional cell.", "The remaining notes are on the crystal's structure and ground state.", "Without spin–orbit coupling, the gap in r²SCAN+rVV10 of a halide of Tl or Pb is typically about 10% too narrow.", "With spin–orbit coupling a gap in r²SCAN+rVV10 is usually too narrow, so it needn't be nearer the real one than the gap without."], "structure": {"cell": {"a": 4.598, "b": 12.843, "c": 5.174}, "sites": [["Tl", "4c", 0, 0.1041, 0.25], ["I", "4c", 0, 0.3625, 0.25]], "relaxed_in": "r²SCAN+rVV10", "starting_structure": "a measured one from the Crystallography Open Database"}, "values": {"r²SCAN_gap_without_the_coupling_eV": 2.44, "r²SCAN_gap_with_the_coupling_eV": 1.9, "valence_top_at": "near k = (0, 1, 0.4)", "conduction_bottom_at": "near k = (0.51, 0, 0)", "valence_spin_splitting_meV": 0, "valence_spin_splitting_coefficient_α_eV_Å": 0, "conduction_spin_splitting_meV": 0, "conduction_spin_splitting_coefficient_α_eV_Å": 0}, "measured": ["The measured band gap is 2.87 eV, as the lowest exciton, at 2 K, from reflection spectra, on a single crystal, taken here to be of the form with space group Cmcm (Ohno et al., Journal of the Physical Society of Japan, 1986).", "A measured gap includes the effects of vibrations and of spin–orbit coupling, which usually narrow it, and an optical one is lower again by the exciton's binding. Where the gap is indirect, a value that isn't said to be direct or indirect may be the lowest direct gap.", "Measured: band gap 2.79 eV.", "Measured: band gap 2.8 eV."], "ground_state": {"method": "r²SCAN+rVV10", "program": "dft", "energy_above_hull_meV_per_atom": 0, "magnetic_order": "none"}, "notes_on_the_results": {"notes": ["Without the coupling, neither edge is a threefold level that lies clear of the other bands, so no split-off energy is given."]}, "run_times": {"this_property": ["r²SCAN single point, 2 runs (4 atoms): 5 s (75 k-points) and 8 s (240 k-points) on 4 vCPUs (AMD EPYC).", "r²SCAN single point with band energies, 3 runs (4 atoms, 75 k-points): from 6 s (bands at 26 k-points) to 8 s (bands at 83 k-points) on 4 vCPUs (AMD EPYC), summing to 20 s.", "r²SCAN+SOC single point with band energies (4 atoms, 75 k-points, with a search for the band edges over many further k-points): 6 s on 16 vCPUs (AMD EPYC).", "Together these used 3.8 vCPU-minutes."]}}